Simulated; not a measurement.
{"formula": "Cs2HgCdCl6", "space_group": "Fm-3m", "property": "refractive index and optical absorption", "method": {"name": "r²SCAN+rVV10 by independent particles, moved to HSE06's gap, without excitons, local fields, phonons or spin–orbit coupling", "program": "dft", "known_error": "In our tests on 54 crystals with direct gaps over 1.2 eV, it missed the refractive index measured below the gap by 3% on average, while Abbe numbers were about a quarter too high, and absorption near the edge was often only half the measured."}, "notes": ["If p, d or f levels of Hg form a band edge, spin–orbit coupling mixes them, which can brighten a weak or forbidden transition, though not one that parity forbids.", "The onsets share the error of HSE06's gap. In our tests on 31 oxides and halides of Zn, Cd, Ga, In, Ge, Sn or Sb, HSE06's gap was nearly always narrower than the measured one, by 0.55 eV on average."], "caution": "Some of these results are doubtful; see the notes after them.", "structure": {"cell": {"a": 10.502}, "sites": [["Cs", "8c", 0.25, 0.25, 0.25], ["Hg", "4a", 0, 0, 0], ["Cd", "4b", 0.5, 0.5, 0.5], ["Cl", "24e", 0.2521, 0, 0]], "relaxed_in": "r²SCAN+rVV10", "starting_structure": "a calculated one from the Alexandria database"}, "values": {"refractive_index_at_long_wavelengths": 1.88, "electronic_permittivity": 3.54, "refractive_index_at_589_nm": 1.95, "abbe_number": null, "onset_of_direct_absorption_at_1_per_μm_eV": 2.77, "onset_above_band_gap_eV": 1.02, "onset_of_direct_absorption_at_10_per_μm_eV": 4.23, "direct_absorption_at_589_nm_per_μm": 0, "efficiency_of_an_ideal_solar_cell_0.5_μm_thick_by_direct_absorption_percent": 4.3}, "ground_state": {"method": "r²SCAN+rVV10", "program": "dft", "energy_above_hull_meV_per_atom": 7, "magnetic_order": "none"}, "notes_on_the_results": {"notes": ["Every transition is moved up by 0.69 eV, which makes the least direct gap 1.74 eV, as in HSE06. That is also its band gap.", "The transition across r²SCAN+rVV10's least direct gap, at Γ, is forbidden or nearly so: its Kane energy 2|p|²/m is under 0.01 eV. The first transition at that point whose mean Kane energy is 1 eV or more lies 1.00 eV higher.", "Direct absorption that is under 1 per μm, but can still matter in a thick piece, begins at the least direct gap of 1.74 eV.", "Up to 9 eV, the mean ε₂, smoothed by 0.1 eV, has peaks of 1.5 at 4.6 eV and 3.3 at 6.4 eV.", "The index rises by 0.0752 from 656 to 486 nm, for an Abbe number of 12.6, which doesn't count, since the crystal absorbs at or near those wavelengths.", "Sunlight (AM1.5G) offers 21.2 mA/cm² above the band gap of 1.74 eV, of which a film 500 nm thick on a mirror, with no reflection at its front, absorbs 3.4. With only the radiative loss of a perfect absorber with that gap, a film's efficiency would be 4.3%.", "The remaining notes are on the crystal's structure and ground state.", "The crystal's relaxation began in space group I4/mmm with 10 atoms in the primitive cell, and ended within 0.03 Å of the higher symmetry of space group Fm-3m.", "At its size, the gap in r²SCAN+rVV10 is typically 20 to 40% too narrow, by our tests, and can be under half the real one."]}, "run_times": {"this_property": ["HSE06 single point with band energies (10 atoms, 75 k-points, bands at 3 k-points): 13 s on 16 vCPUs (AMD EPYC).", "r²SCAN+rVV10 single point with independent-particle optics (10 atoms, 75 k-points, 102 bands, k·p interpolation between the k-points): 26 s on 4 vCPUs (AMD EPYC).", "r²SCAN+rVV10 single point with independent-particle optics (10 atoms, 75 k-points, 1 k-point for the optics, 17 empty bands): 13 s on 4 vCPUs (AMD EPYC).", "Together these used 6.1 vCPU-minutes."]}}